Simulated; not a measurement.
{"formula": "AgInSnTe4", "space_group": "I-4", "property": "refractive index and optical absorption", "method": {"name": "r²SCAN with spin–orbit coupling, by independent particles, with the shift that would give HSE06's gap without the coupling, and without excitons, local fields or phonons", "program": "dft", "known_error": "In our tests it missed 15 measured gaps of compounds of Tl, Pb or Bi by 0.4 eV on average, mostly too low, and eight refractive indices were 4% too high."}, "notes": ["Each transition is smeared by 0.1 eV, which limits how well an onset is placed.", "The onsets share the error of HSE06's gap. In our tests on 80 compounds of Cu or Ag, HSE06 missed the measured gap by 0.35 eV on average, and was usually too narrow.", "The remaining notes are on the crystal's structure and ground state.", "r²SCAN+rVV10 puts Cu's and Ag's filled d levels too high, so such a compound's gap is typically 0.6 to 1.1 eV too narrow, and can close.", "With spin–orbit coupling a gap in r²SCAN+rVV10 is usually too narrow, so it needn't be nearer the real one than the gap without."], "caution": "Some of these results are doubtful; see the notes after them.", "values": {"refractive_index_at_long_wavelengths": 3.22, "electronic_permittivity": 10.4, "refractive_index_at_589_nm": 3.73, "refractive_index_at_589_nm_by_polarisation": {"across c": 3.73, "along c": 3.74}, "birefringence_at_long_wavelengths": 0.014, "birefringence_at_589_nm": 0.011, "abbe_number": null, "onset_of_direct_absorption_at_1_per_μm_eV": 1.18, "onset_above_band_gap_eV": 0.12, "onset_of_direct_absorption_at_10_per_μm_eV": 1.78, "direct_absorption_at_589_nm_per_μm": 27, "efficiency_of_an_ideal_solar_cell_0.5_μm_thick_by_direct_absorption_percent": 28.9}, "structure": {"cell": {"a": 6.244, "c": 12.245}, "sites": [["Ag", "2a", 0, 0, 0], ["In", "2c", 0, 0.5, 0.25], ["Sn", "2b", 0, 0, 0.5], ["Te", "8g", 0.2207, 0.2768, 0.6371]], "relaxed_in": "r²SCAN+rVV10", "starting_structure": "a guess, made by putting other elements into another crystal's structure, and relaxing or resizing it with learned potentials"}, "ground_state": {"method": "r²SCAN+rVV10", "program": "dft", "energy_above_hull_meV_per_atom": 5, "magnetic_order": "none"}, "notes_on_the_results": {"notes": ["Those differ slightly, which adds to the error of any difference between the runs, and can by itself fail a check.", "Every transition is moved up by 0.34 eV, which without the coupling would make the least direct gap 1.31 eV, as in HSE06. The coupling narrows r²SCAN's least direct gap by 0.25 eV, to 0.71 eV, which the shift makes 1.06 eV. It narrows r²SCAN's band gap by 0.25 eV, and the same change turns the 1.31 eV in HSE06 into 1.06 eV.", "Some polarisation reaches 1 per μm at 1.16 eV, and at 1.30 eV all of them do, a spread of 0.14 eV. By axis, it is first reached at 1.16 eV across c and 1.30 eV along c.", "Up to 8 eV, the mean ε₂, smoothed by 0.1 eV, has peaks of 9.5 at 2.2 eV and 12 at 4.7 eV.", "Light of 589 nm lies above the direct gap, so the index there is the real part of a complex one, which we haven't tested and which can change fast with the wavelength. The mean index doesn't rise from 656 nm to 486, where it is 4.11 and 3.15, so it has no Abbe number.", "Sunlight (AM1.5G) offers 45.4 mA/cm² above the band gap of 1.06 eV, of which a film 500 nm thick on a mirror, with no reflection at its front, absorbs 41.3. With only the radiative loss of a perfect absorber with that gap, a film's efficiency would be 28.9%.", "Without the coupling, by the same functional and shift, absorption would reach 1 per μm at 1.39 eV, which is 0.08 eV above its band gap of 1.31 eV; the spread between polarisations would be 0.12 eV; at 589 nm the absorption would be 31 per μm and the index 4.10; a film's efficiency would be 30.9%."]}, "run_times": {"this_property": ["r²SCAN single point, 2 runs (7 atoms): 8 s (36 k-points) and 15 s (144 k-points) on 4 vCPUs (AMD EPYC).", "r²SCAN single point with band energies, 2 runs (7 atoms, 5×5×5 k-mesh): 14 s (bands at 16 k-points) and 30 s (bands at 80 k-points) on 4 vCPUs (AMD EPYC).", "HSE06 single point with band energies (7 atoms, 75 k-points, bands at 3 k-points): 43 s on 16 vCPUs (AMD EPYC).", "HSE06 single point (7 atoms, 75 k-points): 33 s on 16 vCPUs (AMD EPYC).", "r²SCAN+SOC single point with band energies (7 atoms, 75 k-points, with a search for the band edges over many further k-points): 21 s on 16 vCPUs (AMD EPYC).", "r²SCAN+SOC single point with independent-particle optics (7 atoms, 128 k-points, 3,456-point k-mesh for the optics, 194 bands): 9.3 min on 16 vCPUs (AMD EPYC).", "r²SCAN single point with independent-particle optics (7 atoms, 128 k-points, 3,456-point k-mesh for the optics, 42 empty bands): 3.3 min on 16 vCPUs (AMD EPYC).", "r²SCAN single point with independent-particle optics (7 atoms, 128 k-points, 97 bands, k·p interpolation between the k-points): 73 s on 4 vCPUs (AMD EPYC).", "Together these used 4.0 vCPU-hours."]}}